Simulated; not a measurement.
{"formula": "Ba2SmOsO6", "space_group": "Fm-3m", "property": "relaxed structure and formation energy", "method": {"name": "r²SCAN", "program": "our DFT code", "known_error": "On compounds of trivalent lanthanides with 4f in the core in our tests, it missed measured volumes by 1.5% and five formation enthalpies by 0.1 eV per atom on average. Its competing phases and elements may have used any of our builds. Put on one zero, their energies agreed within 0.13 meV per atom in nine of ten, but about one magnetic run in fifty ended in another state."}, "notes": ["The values with spin–orbit coupling rest on a further run, with no atom moved and the spins started along c. All the others leave it out.", "The hull is built from a list of measured and predicted phases of these elements, in the same method. Most of those were relaxed by a learned potential and then loosely by DFT, which in a few left the potential's cell as it was.", "The formation energy is relative to bcc Ba, rhombohedral Sm, hcp Os and O₂ molecules.", "Our list of phases has no other structure of this formula, so none was compared.", "Sm is calculated as trivalent, with its 4f electrons held in the core, so their moment and levels are left out. Its PAW file is pslibrary's, regenerated with an added f projector that was set by agreement with VASP.", "Holding 4f in the core leaves false steps in formation energy from one lanthanide to the next. In our tests against measurement, and relative to La₂O₃, the sesquioxides in plain r²SCAN are bound too weakly by 0.4 eV for each Pr, 0.25 for Nd and 0.1 for Sm, and too strongly by up to 0.1 for Tb to Er and 0.2 for Tm. Gd's and Lu's, with 4f in the valence, are 0.15 and 0.2 too weak on that scale. The steps are smaller in alloys. The energy above the hull mostly cancels these steps. A frozen 4f shell overstates the lanthanides' contraction. In our r²SCAN tests against measured cells, insulators' volumes were typically 2% too large with Pr or Nd and 1 to 2% too small with Dy to Tm, against 0.5% too large with Y, La or Lu. Sm's empty 4f level may really lie below the conduction band, and narrow the gap.", "Its gap is called direct or indirect in the zone of the magnetic cell, which is twice as large as the crystal's primitive cell and folds its bands.", "Its values with spin–orbit coupling are our DFT code's without it, plus the changes that VASP finds in r²SCAN, since our DFT code can't add it with our PAW files that hold 4f electrons in the core.", "The magnetic orders were compared without spin–orbit coupling, which is strong on Os, and can change which is lowest.", "r²SCAN can choose the wrong magnetic order, or give one to a crystal that really has none."], "caution": "Some of these results are doubtful; see the notes after them.", "structure": {"cell": {"a": 8.473}, "sites": [["Ba", "8c", 0.25, 0.25, 0.25], ["Sm", "4a", 0, 0, 0], ["Os", "4b", 0.5, 0.5, 0.5], ["O", "24e", 0.2685, 0, 0]], "relaxed_in": "r²SCAN", "before_relaxation": {"source": "a calculated one from the Materials Project", "space_group": "Fm-3m", "cell": {"a": 8.557}, "sites": [["Ba", "8c", 0.25, 0.25, 0.25], ["Sm", "4a", 0, 0, 0], ["Os", "4b", 0.5, 0.5, 0.5], ["O", "24e", 0.2678, 0, 0]]}}, "values": {"formation_energy_eV_per_atom": -2.717, "energy_above_hull_meV_per_atom": 0, "band_gap_eV": 0.72, "gap_is_direct": false, "least_direct_gap_eV": 0.98, "density_g_per_cm3": 7.77, "volume_Å3_per_atom": 15.21, "magnetic_order_without_4f_moments": "antiferromagnetic", "kind_of_order_is_decided_in_this_method": true, "net_moment_without_4f_moments_μB_per_formula_unit": 0.0, "formation_energy_with_spin_orbit_eV_per_atom": -2.71, "band_gap_with_spin_orbit_eV": 0.72, "dimensions_of_bonding": 3, "is_polar": false, "nearest_neighbours_Å": {"Os–O": 1.96, "Sm–O": 2.28, "Ba–O": 3.0}, "neighbours": {"Ba": "12 O at 3.00 Å [BaO₁₂ cuboctahedron]", "Sm": "6 O at 2.28 Å [SmO₆ octahedron]", "Os": "6 O at 1.96 Å [OsO₆ octahedron]", "O": "1 Os at 1.96 Å, 1 Sm at 2.28 Å and 4 Ba at 3.00 Å"}, "shortest_distances_of_other_pairs_Å": {"Ba–Sm": 3.67, "Ba–Os": 3.67}, "lowest_mixture_of_other_formulas": [{"formula": "Ba5Os2O10", "space_group": "Cc", "share_of_atoms": 0.68, "formation_energy_eV_per_atom": -2.366, "structure_is_by_analogy": true}, {"formula": "Sm3OsO7", "space_group": "Pna2_1", "share_of_atoms": 0.22, "formation_energy_eV_per_atom": -2.999}, {"formula": "Sm2O3", "space_group": "Ia-3", "share_of_atoms": 0.1, "formation_energy_eV_per_atom": -3.729, "structure_is_from": "the Materials Project"}], "energy_above_that_mixture_meV_per_atom": -75}, "notes_on_the_results": {"notes": ["A learned potential took the relaxation's first steps, and DFT finished it. Its relaxation looked for no distortion of lower symmetry, except any that an order of spins or orbitals brings. A separate calculation of its harmonic phonons, in the same method, gave an imaginary mode. That may mean that the crystal would distort at 0 K, but in a metal or a magnet it can also be only an error of that calculation. These values are for the structure as given.", "Through its 12 O, Ba shares faces with 6 Ba, 4 Sm and 4 Os, and corners with 12 Ba. Through its 6 O, Sm shares faces with 8 Ba, and corners with 6 Os. Through its 6 O, Os shares faces with 8 Ba, and corners with 6 Sm.", "The relaxed crystal is itself among the listed phases, one from the Materials Project, and the Materials Project or the COD lists a sample in its space group.", "In VASP's r²SCAN, the gap with spin–orbit coupling is 0.77 eV, against 0.77 eV without it.", "Without a U, the gap in r²SCAN of a compound with moments on an open d shell can be several times too narrow."]}, "run_times": {"relaxation_and_ground_state": ["The learned potential PET-OMat, first guess at the structure, which DFT may not use (10 atoms): 9 s on 4 vCPUs (AMD EPYC).", "Our DFT code, r²SCAN single point, 9 runs: from 7 s (10 atoms, 5×5×5 k-mesh, light settings) to 18 s (20 atoms, 64 k-points, spin-polarised, light settings) on 4 vCPUs (AMD EPYC), summing to 97 s.", "Our DFT code, r²SCAN single point (20 atoms, 150 k-points, spin-polarised): 11 s on 16 vCPUs (AMD EPYC).", "Our DFT code, r²SCAN relaxation (10 atoms, 5×5×5 k-mesh, spin-polarised, 5 steps): 13 s on 4 vCPUs (AMD EPYC).", "Our DFT code, r²SCAN relaxation (20 atoms, 64 k-points, spin-polarised, 4 steps): 13 s on 16 vCPUs (AMD EPYC).", "Our DFT code, r²SCAN single point with band energies, 2 runs (20 atoms, 150 k-points, spin-polarised): 12 s (bands at 12 k-points) and 26 s (bands at 68 k-points) on 16 vCPUs (AMD EPYC)."]}}